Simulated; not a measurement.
{"material": "amorphous P₂Zr₂O₉ on Si", "family": "amorphous insulators on silicon, germanium and other cubic channels", "design": {"channel": "Si", "host": "P", "guest": "Zr", "share": 0.5, "nitrogen": 0}, "what": "one cell of amorphous P₂Zr₂O₉", "formula": "Zr16O72P16", "method": "Quenched from the melt with the learned potential PET-MAD, which also gave the vibrations, and relaxed with its cell in r²SCAN (our DFT code). The gap with vibrations is from one snapshot, so its difference from the gap at rest is noisy. A gap is at Γ. It passes over one filled level for every 20 anions, and up to as many empty ones that are spread over fewer than ten atoms. The optical permittivity is from r²SCAN in VASP.", "check_against_measurements": {"summary": "This method failed its check, against internal photoemission from one group on 12 channels and photoemission from seven groups on silicon. Between channels, a change in the insulator's conduction edge over the channel's valence edge was 0.68 eV off (root mean square), where 0.5 was allowed and predicting no change gives 0.70. A change of insulator was 0.69 eV off for electrons, against 0.64, and 0.87 for holes, against 0.92. Without silica, both were about twice as far off as predicting no change. Against internal photoemission, the conduction edges of insulators other than silica lay 0.5 eV too low on silicon, on average, and 0.5 eV too high on germanium. Barriers for holes were 0.7 eV too high on average, and Al₂O₃'s and HfO₂'s on silicon 0.9 to 2.3 eV too high. Nine of the alloy channels weren't compared, SiGe among them. The channel's gap, which the barrier for electrons subtracts, is unchecked, as are the density, the permittivity and the bonds.", "properties": {}}, "caveats": ["By our own rule, a cell is partly crystallised if its cations' strongest Bragg peak is over half a perfect crystal's. Glassy ones have 0.15 to 0.4 of it, and some lie between.", "The hybrid's gaps of these glasses can miss those of real films by about 2 eV either way. Silica's is 9.9 eV against a measured 8.9 (Afanas'ev and Stesmans, 2000)."], "quench_ps": 14.1, "partly_crystallised": false, "density_g_cm3": 3.253, "optical_permittivity_zz": 2.934, "gap_ev": {"r2scan": 5.062, "hse06": 6.245, "dielectric_dependent_pbe0": 7.942, "dielectric_dependent_pbe0_with_vibrations": 7.597}, "cations": {"P": {"anions_around": 4.0, "median_bond_angstrom": 1.532}, "Zr": {"anions_around": 6.125, "median_bond_angstrom": 2.116}}, "largest_force_left_ev_angstrom": 0.017, "structure_from_learned_potential": {"lattice_angstrom": [[11.731, 0.0, 0.0], [0.0, 11.731, 0.0], [0.0, 0.0, 11.731]], "sites_fractional": [["O", 0.3152, 0.0439, 0.6131], ["O", 0.6337, 0.6085, 0.3343], ["O", 0.9151, 0.6323, 0.7778], ["O", 0.5011, 0.1172, 0.4151], ["O", 0.7396, 0.5544, 0.1238], ["O", 0.6117, 0.7766, 0.4709], ["O", 0.2315, 0.2955, 0.1949], ["O", 0.9082, 0.5492, 0.9796], ["Zr", 0.7246, 0.4553, 0.9825], ["O", 0.4452, 0.4868, 0.4866], ["Zr", 0.3159, 0.2172, 0.6654], ["O", 0.5817, 0.4082, 0.0551], ["O", 0.8865, 0.3363, 0.2102], ["Zr", 0.0487, 0.5549, 0.6557], ["Zr", 0.891, 0.2766, 0.5743], ["O", 0.6133, 0.2784, 0.4636], ["P", 0.402, 0.4943, 0.3651], ["O", 0.1556, 0.6919, 0.7011], ["O", 0.9566, 0.7558, 0.1241], ["O", 0.5593, 0.6509, 0.7205], ["P", 0.5621, 0.1718, 0.5191], ["P", 0.6719, 0.7258, 0.3683], ["Zr", 0.717, 0.9804, 0.2551], ["O", 0.4803, 0.204, 0.6139], ["O", 0.7695, 0.58, 0.5836], ["O", 0.0299, 0.1643, 0.2311], ["P", 0.2827, 0.717, 0.7046], ["O", 0.2989, 0.8353, 0.6389], ["O", 0.134, 0.0761, 0.8129], ["O", 0.3376, 0.7195, 0.8215], ["P", 0.8145, 0.3886, 0.3066], ["O", 0.6871, 0.379, 0.276], ["O", 0.259, 0.2927, 0.51], ["O", 0.8876, 0.925, 0.9048], ["O", 0.4245, 0.202, 0.1867], ["O", 0.5335, 0.8293, 0.9487], ["P", 0.9872, 0.5942, 0.8839], ["O", 0.187, 0.9017, 0.9587], ["O", 0.3763, 0.3716, 0.7162], ["P", 0.9769, 0.0761, 0.1565], ["O", 0.3569, 0.1877, 0.8334], ["O", 0.271, 0.4571, 0.3687], ["O", 0.8761, 0.0131, 0.2085], ["Zr", 0.5647, 0.5322, 0.1855], ["Zr", 0.0278, 0.8543, 0.999], ["P", 0.8358, 0.6807, 0.5359], ["P", 0.5681, 0.9461, 0.9923], ["O", 0.4662, 0.4056, 0.2889], ["O", 0.4977, 0.9222, 0.6176], ["O", 0.0492, 0.5099, 0.178], ["Zr", 0.9098, 0.5992, 0.1629], ["O", 0.7618, 0.2729, 0.686], ["Zr", 0.7261, 0.6423, 0.7521], ["Zr", 0.2903, 0.0302, 0.9205], ["O", 0.7381, 0.9625, 0.4221], ["O", 0.3397, 0.6306, 0.6266], ["O", 0.6682, 0.1379, 0.2374], ["O", 0.447, 0.505, 0.8514], ["O", 0.0455, 0.3101, 0.0343], ["O", 0.9764, 0.2188, 0.8523], ["O", 0.065, 0.505, 0.8287], ["O", 0.6595, 0.5997, 0.9096], ["Zr", 0.4419, 0.337, 0.8825], ["P", 0.3786, 0.9428, 0.6642], ["O", 0.7659, 0.4573, 0.7937], ["O", 0.6537, 0.0967, 0.5722], ["O", 0.8402, 0.3187, 0.4171], ["O", 0.4139, 0.6009, 0.2967], ["O", 0.3541, 0.3275, 0.0278], ["P", 0.6879, 0.3644, 0.7412], ["O", 0.0539, 0.6965, 0.9268], ["O", 0.7677, 0.9715, 0.7241], ["O", 0.6193, 0.9445, 0.1101], ["O", 0.737, 0.7938, 0.8375], ["O", 0.2665, 0.135, 0.058], ["O", 0.7954, 0.7812, 0.612], ["O", 0.166, 0.4815, 0.5513], ["Zr", 0.558, 0.2426, 0.2968], ["O", 0.9234, 0.1345, 0.0425], ["O", 0.8349, 0.3126, 0.9729], ["P", 0.7718, 0.9186, 0.8416], ["O", 0.8061, 0.7118, 0.4093], ["Zr", 0.6732, 0.922, 0.5686], ["O", 0.6751, 0.9855, 0.9123], ["O", 0.0578, 0.9867, 0.113], ["O", 0.6822, 0.8019, 0.2649], ["O", 0.0897, 0.3557, 0.3932], ["O", 0.6186, 0.3157, 0.8428], ["Zr", 0.4609, 0.5143, 0.6617], ["P", 0.0699, 0.1756, 0.7615], ["Zr", 0.4932, 0.6641, 0.9102], ["P", 0.9466, 0.2511, 0.9793], ["O", 0.152, 0.2701, 0.7298], ["P", 0.32, 0.2379, 0.1188], ["O", 0.993, 0.1539, 0.6562], ["O", 0.9637, 0.6594, 0.5407], ["O", 0.8561, 0.5118, 0.3192], ["O", 0.6107, 0.4214, 0.6556], ["O", 0.3798, 0.9525, 0.7926], ["P", 0.1946, 0.3925, 0.4604], ["O", 0.9576, 0.4109, 0.6222], ["Zr", 0.0669, 0.3466, 0.2125], ["O", 0.4683, 0.0274, 0.9829], ["O", 0.4853, 0.6239, 0.0716]]}, "structure_after_r2scan": {"lattice_angstrom": [[11.33, -0.216, -0.41], [-0.216, 11.915, 0.231], [-0.41, 0.231, 11.771]], "sites_fractional": [["O", 0.3147, 0.0558, 0.6003], ["O", 0.6368, 0.6109, 0.3244], ["O", 0.9155, 0.6319, 0.7819], ["O", 0.489, 0.1496, 0.4301], ["O", 0.7451, 0.5484, 0.1202], ["O", 0.5998, 0.7648, 0.4653], ["O", 0.2438, 0.2851, 0.2022], ["O", 0.9176, 0.5412, 0.9833], ["Zr", 0.7315, 0.4419, 0.9882], ["O", 0.4509, 0.5108, 0.481], ["Zr", 0.3233, 0.2233, 0.6681], ["O", 0.5719, 0.4053, 0.0489], ["O", 0.8843, 0.3562, 0.1952], ["Zr", 0.0437, 0.5363, 0.6575], ["Zr", 0.8491, 0.2716, 0.5692], ["O", 0.6582, 0.2661, 0.488], ["P", 0.4029, 0.4991, 0.3581], ["O", 0.1526, 0.6794, 0.7043], ["O", 0.9755, 0.7433, 0.1319], ["O", 0.5592, 0.6615, 0.7103], ["P", 0.5706, 0.1752, 0.5379], ["P", 0.6646, 0.7273, 0.3653], ["Zr", 0.7208, 0.9835, 0.2673], ["O", 0.4991, 0.22, 0.629], ["O", 0.7655, 0.5733, 0.5747], ["O", 0.0338, 0.1613, 0.2197], ["P", 0.2776, 0.7256, 0.6962], ["O", 0.2694, 0.849, 0.637], ["O", 0.1231, 0.0807, 0.8079], ["O", 0.3516, 0.7348, 0.8079], ["P", 0.8254, 0.3922, 0.3019], ["O", 0.6893, 0.3835, 0.2772], ["O", 0.2729, 0.305, 0.5109], ["O", 0.881, 0.894, 0.9144], ["O", 0.4416, 0.2109, 0.1746], ["O", 0.5185, 0.8351, 0.9726], ["P", 0.995, 0.5907, 0.888], ["O", 0.1934, 0.9079, 0.9623], ["O", 0.3791, 0.3803, 0.7137], ["P", 0.9829, 0.0676, 0.149], ["O", 0.3564, 0.2026, 0.8382], ["O", 0.2658, 0.4671, 0.367], ["O", 0.875, 0.0122, 0.2009], ["Zr", 0.5667, 0.5301, 0.1759], ["Zr", 0.0379, 0.8443, 0.0062], ["P", 0.8353, 0.6785, 0.538], ["P", 0.5679, 0.9515, 0.9963], ["O", 0.4657, 0.403, 0.3036], ["O", 0.4812, 0.9118, 0.6178], ["O", 0.0732, 0.5033, 0.1795], ["Zr", 0.9281, 0.5873, 0.1643], ["O", 0.7398, 0.2699, 0.7009], ["Zr", 0.7267, 0.6181, 0.7438], ["Zr", 0.2919, 0.04, 0.9175], ["O", 0.7362, 0.9552, 0.4371], ["O", 0.3346, 0.6526, 0.6129], ["O", 0.6721, 0.1383, 0.2686], ["O", 0.4344, 0.5254, 0.8436], ["O", 0.0484, 0.3083, 0.0325], ["O", 0.979, 0.2306, 0.8443], ["O", 0.0669, 0.5019, 0.8348], ["O", 0.6625, 0.5739, 0.8973], ["Zr", 0.4374, 0.3623, 0.8923], ["P", 0.3653, 0.9502, 0.6591], ["O", 0.7878, 0.4453, 0.805], ["O", 0.6434, 0.0778, 0.5842], ["O", 0.859, 0.31, 0.4013], ["O", 0.4116, 0.5935, 0.2714], ["O", 0.3368, 0.3378, 0.0254], ["P", 0.6873, 0.3675, 0.754], ["O", 0.067, 0.6911, 0.9333], ["O", 0.7603, 0.9437, 0.7294], ["O", 0.6303, 0.966, 0.112], ["O", 0.7024, 0.7748, 0.8488], ["O", 0.2659, 0.1379, 0.0553], ["O", 0.7939, 0.7675, 0.6181], ["O", 0.1606, 0.477, 0.5485], ["Zr", 0.5634, 0.2481, 0.3053], ["O", 0.9381, 0.1201, 0.0241], ["O", 0.8295, 0.2928, 0.9711], ["P", 0.7582, 0.8942, 0.8493], ["O", 0.8044, 0.7208, 0.4124], ["Zr", 0.6617, 0.9042, 0.5735], ["O", 0.6738, 0.9734, 0.9109], ["O", 0.0618, 0.9754, 0.1216], ["O", 0.6664, 0.812, 0.2667], ["O", 0.0899, 0.3485, 0.3875], ["O", 0.6128, 0.328, 0.8538], ["Zr", 0.4502, 0.5296, 0.6556], ["P", 0.0584, 0.1792, 0.7514], ["Zr", 0.5142, 0.6808, 0.8955], ["P", 0.949, 0.2439, 0.9709], ["O", 0.1464, 0.2676, 0.7093], ["P", 0.3218, 0.2409, 0.1147], ["O", 0.9633, 0.1564, 0.6538], ["O", 0.9667, 0.6571, 0.5475], ["O", 0.8716, 0.5125, 0.3231], ["O", 0.6154, 0.4482, 0.6744], ["O", 0.3718, 0.9675, 0.7862], ["P", 0.1944, 0.3958, 0.4595], ["O", 0.9345, 0.4035, 0.6179], ["Zr", 0.0777, 0.3406, 0.2085], ["O", 0.4731, 0.0374, 0.9769], ["O", 0.5027, 0.6243, 0.0547]]}, "run_times": ["r²SCAN and HSE06 on the channel's crystal in our DFT code (8 atoms): 26 s on 16 vCPUs (Intel Xeon).", "melt, quench and vibrations of the glass with PET-MAD, 6 runs (104 atoms): 822 to 900 s each on 4 vCPUs (Intel Xeon).", "r²SCAN relaxation of the glass in our DFT code, 6 runs (104 atoms): 122 to 902 s each on 16 vCPUs (AMD EPYC, Intel Xeon).", "levels of the glass in our DFT code, once with HSE06 and twice with dielectric-dependent PBE0, 6 runs (104 atoms): 188 to 591 s each on 16 vCPUs (AMD EPYC, Intel Xeon).", "melt and quench of the insulator on the channel with PET-MAD, 10 runs (221 atoms): 608 to 1,240 s each on 16 vCPUs (AMD EPYC, Intel Xeon).", "r²SCAN relaxation of the stack in our DFT code, 10 runs (221 atoms): 130 to 341 s each on 16 vCPUs (AMD EPYC, Intel Xeon)."]}